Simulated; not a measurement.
{"formula": "ErPO4", "space_group": "I4_1/amd", "property": "point defect", "of": {"defect": "Ho on Er's site"}, "method": {"name": "HSE06 supercell at one k-point, with the atoms held where r²SCAN left them after a search in PBEsol, and corrected for its size, with the 4f electrons of Ho held in the core, as many as Ho³⁺ has", "program": "VASP 6.6.1, with our DFT code for the band gap and the permittivities, and pydefect 0.10.1 for the correction", "known_error": "This sort of defect wasn't checked systematically, but donors' levels deeper than 0.1 eV were 0.3 eV from measured ones on average, and anion vacancies' 0.5 eV; any level at which the 4f shell of Ho gains or loses an electron is missing, and so is any charge that needs one."}, "notes": ["Charges from +2 to −4 were calculated, in a supercell of 72 atoms whose images lie 9.7 Å apart. There, at one mean-value k-point, away from Γ, VASP relaxed 25 defect structures with PBEsol, and then, with r²SCAN, the best at each charge that the defect held. A relaxation stops, often at its first step in the second functional, once it is predicted to gain under 4 meV more in the first or 8 meV in the second, and that gain is counted. One that runs out of steps may have up to 50 meV left. The size correction (after Kumagai and Oba) uses a static permittivity of 8.0 to 9.2 by axis.", "An electron that might trap itself beside it wasn't sought.", "The remaining notes are on the crystal's structure and ground state.", "Er is calculated as trivalent, with its 4f electrons held in the core, so their moment and levels are left out. Its PAW file is pslibrary's, regenerated with an added f projector that was set by agreement with VASP.", "The gap in r²SCAN is usually too narrow, but the 4f levels that are left out, above all Pr's and Tb's, can really lie inside a wide gap, and make the real one narrower still."], "caution": "Some of these results are doubtful; see the notes after them.", "structure": {"origin_choice": 2, "cell": {"a": 6.835, "c": 5.971}, "sites": [["Er", "4a", 0, 0.75, 0.125], ["P", "4b", 0, 0.25, 0.375], ["O", "16h", 0, 0.0741, 0.2138]], "relaxed_in": "r²SCAN", "starting_structure": "a measured one from the Crystallography Open Database"}, "values": {"stable_charges": null, "transition_levels": null}, "ground_state": {"method": "r²SCAN", "program": "our DFT code", "energy_above_hull_meV_per_atom": 0, "magnetic_order_without_4f_moments": "none"}, "notes_on_the_results": {"notes": ["VASP then ran HSE06 on six of the defect's structures and on the perfect cell, with the atoms held. Those are the states that were stable in r²SCAN or might become so, and the hybrid hasn't tested any other charge. The valence-band top is the perfect cell's highest level, moved by r²SCAN's step from its k-point to the true top, and the gap of 8.1 eV is HSE06's by our DFT code. The 4f electrons of Er are held in the core, so any band edge, level or trapping that they would bring is left out.", "Its levels in HSE06 aren't settled, since the study in r²SCAN, with self-interaction taken out, traps a hole on it, and the hybrid binds it less than that study does, and by under 0.6 eV if at all, on a structure from that study.", "Counting from the valence-band top, the study from r²SCAN's energies, in the same gap, has (+1/0) at 0.51 eV; (0/−4) at 7.11 eV. That study's energy at a charge of +1 isn't plain r²SCAN's, whose self-interaction tends to spread a carrier. The trapped hole's energy is taken from its orbital, as calculated in the same structure without that carrier. Not all of that study's levels are settled.", "These further numbers aren't settled. By HSE06's own states, at +1, 0, −1, −2, −3 and −4, (+1/0) lies 0.21 eV inside the valence band, and (0/−4) lies 0.89 eV below the conduction-band bottom. The energy of so spread a hole depends on the cell. At its one k-point, the perfect crystal's highest filled level lies 0.12 eV below the valence-band top, and the hole gains up to 0.16 eV by exchange with itself.", "The remaining notes are on the crystal's structure and ground state.", "Learned potentials relaxed some other structures of this formula and put them higher, and DFT didn't calculate them, so one may still be lower."]}, "run_times": {"this_property": ["Our DFT code, r²SCAN single point (12 atoms, 4×4×4 k-mesh): 5 s on 4 vCPUs (Intel Xeon 6975P-C).", "Our DFT code, HSE06 single point with band energies (12 atoms, 32 k-points, bands at 1 k-point): 18 s on 16 vCPUs (AMD EPYC).", "Our DFT code, r²SCAN single point with band energies (12 atoms, 5×5×5 k-mesh, bands at 4 k-points): 6 s on 4 vCPUs (AMD EPYC).", "Our DFT code, r²SCAN DFPT Γ-point phonons, permittivity and Born charges with their ground state (12 atoms, 4×4×4 k-mesh): 47 s on 16 vCPUs (AMD EPYC).", "pydefect, finite-size charge corrections, 35 runs: 2 to 3 s each on 4 vCPUs (AMD EPYC), summing to 78 s.", "Its runs, timed or not, include those on the perfect crystal, and the semilocal search for the defect's structures."]}}